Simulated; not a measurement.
{"formula": "CaSnSiO5", "space_group": "C2/c", "property": "the elastic constants, and the bulk, shear and Young's moduli", "method": {"name": "small strains, starting from the crystal as relaxed in LDA", "program": "our DFT code", "run_in": "LDA", "as_run": ["Our DFT code strained the relaxed crystal, in LDA."], "in_general": "The cell is strained slightly along each independent direction, its atoms are relaxed, and the elastic constants are read from the stresses, in the ground state's own method and magnetic order. The moduli are Hill's means for a dense polycrystal at 0 K. They say how a perfect crystal gives at first, and nothing of when it yields or breaks. Our DFT code, VASP or ABINIT gives the forces and stresses, and our own scripts fit the constants to them. Outside our DFT code they also relax the atoms, and they correct VASP's stress for its cutoff."}, "notes": ["Our DFT code strained the relaxed crystal, in LDA."], "caution": "Some of these results are doubtful; see the notes after them.", "structure": {"cell": {"a": 6.599, "b": 8.833, "c": 7.082, "beta": 113.29}, "sites": [["Ca", "4e", 0, 0.3386, 0.25], ["Sn", "4a", 0, 0, 0], ["Si", "4e", 0, 0.6815, 0.25], ["O", "4e", 0, 0.091, 0.25], ["O", "8f", 0.1137, 0.2125, 0.6293], ["O", "8f", 0.1735, 0.4339, 0.9161]], "relaxed_in": "LDA", "starting_structure": "a measured one from the Crystallography Open Database"}, "values": {"bulk_modulus_in_GPa": null, "shear_modulus_in_GPa": null, "Young's_modulus_in_GPa": null}, "notes_on_the_results": {"notes": ["Stiffness: a strain of about 1% moves atoms by up to 0.28 Å, too far for the stresses to be taken as linear in it, so there are no reliable elastic constants. The crystal is very soft along that motion, or unstable. Atoms of the site Ca move furthest, one of them roughly along c, under the strain ε₅ = −1.5%, ε₆ = +1.5% (x along a and y in the plane of a and b).", "A linear fit to the stresses all the same gives, in GPa, C₁₁ = 193, C₁₂ = 66.9, C₁₃ = 63.6, C₂₂ = 312, C₂₃ = 109, C₃₃ = 205, C₄₄ = 33.7, C₅₅ = 81.4, C₆₆ = −13.9, C₁₅ = 40.6, C₂₅ = 3.2, C₃₅ = −12.6, C₄₆ = 47.7 (atoms relaxed under strains of about 1%, x along a and y in the plane of a and b). By those the crystal would be mechanically unstable. These numbers may be far off, and don't count as results."]}, "run_times": {"this_calculation": ["Our DFT code, LDA relaxation in a fixed cell for the elastic constants, 8 runs (16 atoms, 96 k-points): from 6 s (5 steps) to 32 s (8 steps) on 16 vCPUs, summing to 1.9 min."]}}